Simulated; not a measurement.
{"formula": "La2Zr2O7", "space_group": "Fd-3m", "property": "relaxed structure and ground state", "method": {"name": "revPBE+D3", "program": "dft", "in_general": "The crystal is relaxed with density functional theory in a plane-wave PAW code, using revPBE+D3, with spin. That is revPBE, a GGA functional, with the D3(BJ) correction for dispersion forces. DFT starts from a learned potential's guess (PET-MAD or PET-OMat) where that lies near the starting structure, and from the starting structure too where the guess goes far. A few collinear magnetic orders are tried wherever a moment survives, and the relaxation keeps the starting symmetry unless such an order lowers it. All this is at 0 K, for perfectly ordered crystals, without zero-point energy, spin–orbit coupling or a Hubbard U."}, "values": {"volume_Å3_per_atom": 14.3, "density_g_per_cm3": 6.04, "formation_energy_eV_per_atom": -3.469, "band_gap_eV": 4.05, "least_direct_gap_eV": 4.05, "magnetic_order": "none"}, "structure": {"origin_choice": 2, "cell": {"a": 10.797}, "sites": [["La", "16c", 0, 0, 0], ["Zr", "16d", 0.5, 0.5, 0.5], ["O", "8a", 0.125, 0.125, 0.125], ["O", "48f", 0.4178, 0.125, 0.125]], "relaxed_in": "revPBE+D3", "starting_structure": "a measured one from the Crystallography Open Database", "before_relaxation": {"space_group": "Fd-3m", "origin_choice": 2, "cell": {"a": 10.786}, "sites": [["La", "16c", 0, 0, 0], ["Zr", "16d", 0.5, 0.5, 0.5], ["O", "8a", 0.125, 0.125, 0.125], ["O", "48f", 0.42, 0.125, 0.125]]}}, "measured": ["Measured at an unlisted temperature: a = 10.786 Å (Deiseroth and Müller-Buschbaum, Zeitschrift für anorganische und allgemeine Chemie, 1970; COD 2002248). The relaxed volume is 0.3% larger. In the measured cell, the relaxed fractional coordinates put every atom within 0.03 Å of its measured place."], "notes_on_the_results": {"notes": ["Relaxed La₂Zr₂O₇: space group Fd-3m, 22 atoms in the primitive cell, 14.30 Å³ per atom, 6.04 g/cm³", "Neighbours: La has 8 O (2 at 2.34 and 6 at 2.63 Å, the nearest two 180° apart). Zr has 6 O at 2.11 Å [ZrO₆ octahedron, angles 83 to 97°]. O1 has 4 La at 2.34 Å. O2 has 2 Zr at 2.11 Å (130° apart) and 2 La at 2.63 Å. The shortest La–La distance is 3.82 Å, La–Zr 3.82 Å and Zr–Zr 3.82 Å.", "Formation energy: −3.469 eV per atom, from double hcp La (space group P6_3/mmc), hcp Zr (space group P6_3/mmc) and O₂ molecules.", "Magnetism: no moments survive from a start with parallel spins.", "Band gap (revPBE+D3): 4.05 eV, direct, at Γ."]}, "run_times": {"this_calculation": ["revPBE+D3 single point, 2 runs (22 atoms): 7 s (5×5×5 k-mesh) and 8 s (3×3×3 k-mesh, spin-polarised) on 4 vCPUs (AMD EPYC).", "revPBE+D3 relaxation (22 atoms, 3×3×3 k-mesh, 4 steps): 7 s on 4 vCPUs (AMD EPYC).", "revPBE+D3 single point with band energies, 2 runs (22 atoms, 3×3×3 k-mesh): 5 s (bands at 5 k-points) and 8 s (bands at 20 k-points) on 4 vCPUs (AMD EPYC).", "s-dftd3, D3 dispersion energies at several volumes (22 atoms): 2 s on 4 vCPUs (AMD EPYC).", "Together these used 2.5 vCPU-minutes."]}}